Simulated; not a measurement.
{"formula": "Pu2Cl5", "space_group": "C2/c", "property": "Bader charges", "method": {"name": "r²SCAN+U (U = 1 eV on Pu), with Bader's analysis of the density", "program": "our DFT code", "known_error": "In our tests on over 100 crystals, our DFT code's and VASP's mean charges of an element differed by 0.01 e in the median, and by about 0.3 e at most, in perchlorates, where our DFT code's match a calculation with all the electrons."}, "notes": ["A Bader charge is not an oxidation state: in a salt it's usually smaller, and in an alloy it also counts how the atoms share the space.", "Our own script averages the atoms' charges, and gives any maximum of the density on a bond between two like atoms of a non-metal or metalloid to those atoms.", "The values leave out spin–orbit coupling.", "The remaining notes are on the crystal's structure and ground state.", "In our tests, r²SCAN+U put plutonium's dihalides, Pu₂Cl₅ and Pu₂Br₅ 40 to 110 meV per atom below mixtures of the metal and the trihalide. That is doubtful, since a study of the phase diagram of Pu and PuCl₃ found no lower chloride (Los Alamos report LADC-5728).", "r²SCAN+U can choose the wrong magnetic order, or give one to a crystal that really has none."], "caution": "The crystal's structure or ground state is in some doubt; see the notes after the results.", "structure": {"cell": {"a": 15.328, "b": 6.516, "c": 7.372, "beta": 97.66}, "sites": [["Pu", "8f", 0.1145, 0.2274, 0.0819], ["Cl", "4e", 0, 0.929, 0.25], ["Cl", "8f", 0.0848, 0.3769, 0.4295], ["Cl", "8f", 0.2182, 0.0782, 0.8147]], "relaxed_in": "r²SCAN+U (U = 1 eV on Pu)", "starting_structure": "a calculated one from the Open Quantum Materials Database"}, "values": {"mean_charges_e": {"Pu": 1.87, "Cl": -0.75}, "mean_basin_volumes_Å3": {"Pu": 21.3, "Cl": 28.0}}, "ground_state": {"method": "r²SCAN+U", "program": "our DFT code", "energy_above_hull_meV_per_atom": 0, "magnetic_order": "ferromagnetic"}, "notes_on_the_results": {"notes": ["The remaining notes are on the crystal's structure and ground state.", "The ground state's moments on plutonium are the spins alone, without the orbital moments that spin–orbit coupling brings. The real moments on plutonium, and their order, may be quite different, or they may vanish."]}, "run_times": {"this_property": ["Our DFT code, r²SCAN+U single point with Bader charges (14 atoms, 120 k-points, spin-polarised): 87 s on 16 vCPUs (Intel Xeon)."]}}